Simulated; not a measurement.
{"material": "amorphous SiO₂/largely crystalline HfO₂ with an oxide layer of C, at 3.6×10¹⁴ cations/cm²", "family": "thinner and thicker dipole layers between amorphous silica and largely crystalline hafnia", "design": {"dopant": "C", "codopant": null, "share": 50, "cations": 4}, "added_cations_1e14_per_cm2": {"C": 3.63}, "method": "Learned potentials made this structure. NEP89 quenched the two films, and PET-MAD relaxed them, and then, with every mass set to 25 u, melted the middle of the stack at 5000 K, held it at 3200 K for 4.5 ps, cooled it to 1400 K in 9 ps and then to 100 K, and relaxed it. r²SCAN at 500 eV (PAW, Γ point, dipole correction) then relaxed it for up to 12 steps, towards 0.12 eV/Å. Atoms tagged 0 stayed where the potentials put them, and those tagged 2 moved as one body. The undoped stacks' and crystalline oxides' values were calculated beforehand in the DFT code, with the same PAW files. A threshold shift is the vacuum step of a blank, which is the same stack with a layer of HfO₂, less this stack's. In trials with C alone, at eight cations a cell, no chain of bonds joined the silica to the hafnia in 12 of 16 cells. The shift of such a cell is that of two separate faces with the oxide between them, and not of a bonded gate stack. About half of the carbon was free CO₂. The blank's layer has as many cations as this one. What HSE06 adds to the blank is taken from a blank with eight. No cell was tested for whether bonds still join the silica to the hafnia.", "check_against_measurements": "At this dose the method failed its check. With La, Al and Y, mean shifts from the blank were 0.165 V off, where predicting no shift gives 0.166, though the three came out in the measured order. From the stack with no layer, which wasn't the check's zero, they were 0.05 V off. The measured values were interpolated or scaled from other doses, and the other elements and quantities are unchecked at this one. No measured shift was compared for C.", "limits": "There is no silicon channel, gate metal or fixed charge, and the layer was put at the interface by hand. The potentials have no explicit long-range electrostatics. PET-MAD's energies favour large dipoles more than r²SCAN's do, so it probably exaggerates differences between layers. The slab's free faces can set its gap. The melt's height is fixed by an assumed volume for each oxide, which the added thickness mostly repeats.", "note": "This is one small glass. Its step scatters from glass to glass by 0.6 to 1.2 V, depending on the layer, so only the mean of many is a prediction. A state's shares are as the DFT code divides it among the atoms, and another division would give other shares.", "zero_of_the_shifts": "The blank only adds HfO₂ to HfO₂, which should shift nothing, yet its vacuum step lies 0.21 ± 0.05 V from that of the stack with no layer, for an unknown cause. So the zero of these shifts is unsure by about that much, and those from the blank were mostly more negative than the measured ones.", "r2SCAN": {"vacuum_step_hafnia_less_silica_eV": 0.626, "slab_gap_eV": 4.14, "highest_filled_state_shares": {"Si": 0.0, "O": 0.95, "Hf": 0.05, "C": 0.0}, "lowest_empty_state_shares": {"Si": 0.02, "O": 0.45, "Hf": 0.51, "C": 0.02}, "threshold_shift_V": -1.125, "largest_force_left_eV_per_angstrom": 0.039, "dopants": {"C": {"effective_coordination_number": 2.62, "oxygen_bond_angstrom": 1.243, "share_of_its_oxygens_on_Si": 0.18, "share_of_its_oxygens_on_Hf": 0.64}}, "Si_O_Si_bridges": 42, "oxygens_on_one_Si": 13, "O_O_bonds": 0}, "structure_from_the_learned_potentials": {"cell_angstrom": [10.5, 10.5, 29.0], "elements": "Si O O Si Si Si Si O O Si Si O Si O O O O O O Si O O Si O O O O Si O Si O Si O O O O O O Si O O O Si O Si O Si Si O Si O Si Si O O Si O O O O O O O Si O Si O O O O O O O O O O Hf O O O O O O Hf Hf O Hf Hf Hf Hf O Hf O O Hf Hf Hf O O O O O O Hf Hf O O O O O O O Hf O O Hf O O O O O Hf O Hf O O O O O O O Hf O Hf O Hf Hf O O O Hf O Hf Hf O O C O C O O O O O C C", "tags": "111001111100101010001101100110101000101010111000011100101001101101110101111211211211111112111211211121221121112122111221211122121221121121112211111111111111", "positions_angstrom": [[3.558, 3.944, 13.613], [3.079, 5.338, 9.997], [3.164, 9.593, 11.858], [3.596, 3.694, 6.432], [5.059, 10.08, 8.252], [8.637, 6.304, 12.508], [1.955, 8.494, 12.052], [0.686, 1.151, 14.207], [0.977, 9.322, 10.669], [3.616, 8.877, 19.163], [6.963, 6.134, 8.019], [6.933, 4.547, 8.31], [1.404, 2.137, 15.29], [4.485, 0.013, 5.042], [4.808, 6.409, 11.299], [4.47, 0.942, 7.556], [4.719, 3.165, 12.733], [0.477, 1.61, 7.699], [4.698, 9.013, 7.104], [1.615, 8.083, 6.891], [3.05, 7.348, 12.815], [10.456, 6.078, 9.074], [4.222, 6.594, 6.385], [8.588, 4.687, 12.514], [8.718, 3.821, 10.095], [10.227, 4.294, 7.041], [6.672, 10.283, 8.418], [4.568, 9.895, 11.114], [2.82, 4.849, 12.502], [5.058, 1.201, 6.039], [9.58, 6.92, 11.31], [3.952, 9.093, 5.64], [9.942, 10.482, 9.543], [4.401, 7.62, 5.104], [2.312, 8.982, 5.682], [0.42, 6.954, 6.818], [0.923, 8.905, 13.216], [8.428, 6.353, 7.317], [3.03, 3.901, 9.302], [5.656, 6.439, 7.127], [7.374, 2.331, 16.052], [4.059, 3.789, 7.98], [4.911, 2.483, 11.241], [3.577, 2.769, 10.348], [7.405, 3.346, 9.297], [4.502, 2.638, 5.588], [7.608, 0.792, 7.52], [0.862, 3.185, 7.516], [8.03, 2.126, 8.391], [6.144, 7.259, 10.992], [0.023, 8.47, 16.813], [0.289, 6.122, 10.621], [9.959, 5.845, 7.557], [2.048, 3.235, 6.416], [2.584, 2.965, 14.47], [10.395, 0.1, 7.953], [6.75, 6.952, 9.48], [1.39, 3.783, 8.943], [3.802, 5.15, 5.784], [5.07, 0.881, 11.49], [5.767, 8.824, 11.307], [8.996, 0.065, 7.09], [0.363, 4.65, 11.288], [3.214, 6.064, 11.491], [0.916, 9.347, 7.692], [9.49, 3.774, 11.52], [6.223, 2.956, 10.374], [4.203, 9.777, 9.548], [6.688, 1.162, 6.204], [1.691, 7.005, 11.058], [2.917, 7.122, 7.3], [7.183, 6.908, 12.185], [4.137, 10.195, 20.005], [1.219, 4.007, 19.473], [4.216, 0.83, 14.318], [6.904, 0.337, 23.958], [6.183, 2.98, 17.566], [4.069, 5.079, 14.74], [8.834, 6.113, 22.318], [0.201, 6.374, 18.615], [9.051, 5.07, 16.749], [10.098, 4.073, 21.577], [4.374, 2.855, 16.933], [0.851, 0.39, 18.119], [8.914, 7.95, 18.343], [5.549, 8.072, 14.861], [3.804, 4.755, 16.987], [6.025, 5.718, 19.132], [0.416, 2.471, 20.589], [5.432, 5.913, 22.828], [10.284, 2.159, 18.514], [5.728, 2.349, 20.882], [3.623, 6.878, 16.765], [3.744, 9.504, 22.786], [6.225, 9.984, 19.113], [0.087, 5.97, 20.906], [7.77, 7.691, 21.612], [4.018, 2.46, 19.917], [9.724, 2.288, 12.043], [9.97, 9.746, 19.068], [6.816, 4.914, 23.802], [5.829, 4.996, 17.21], [0.536, 7.614, 22.082], [5.664, 9.956, 22.768], [1.603, 7.192, 17.315], [7.399, 8.677, 19.891], [7.578, 2.78, 21.869], [6.19, 6.396, 21.029], [6.369, 1.427, 18.807], [3.92, 5.16, 18.996], [2.156, 2.576, 21.703], [6.502, 3.852, 19.462], [2.908, 0.648, 21.531], [6.23, 7.984, 22.938], [1.657, 7.208, 15.255], [7.213, 8.86, 15.533], [1.789, 5.087, 17.014], [6.549, 0.369, 21.151], [4.79, 4.2, 21.805], [9.478, 7.624, 20.314], [3.678, 6.645, 23.33], [3.119, 4.132, 20.599], [2.256, 9.032, 18.249], [9.585, 0.72, 13.258], [8.713, 9.37, 22.229], [10.057, 0.905, 21.673], [0.354, 3.164, 15.925], [9.069, 2.5, 23.908], [3.323, 7.731, 20.245], [2.005, 5.739, 21.296], [4.624, 1.391, 22.355], [0.147, 4.132, 17.634], [8.354, 7.15, 16.234], [8.346, 1.029, 22.789], [6.631, 0.358, 15.344], [10.327, 9.394, 21.085], [8.47, 4.156, 23.003], [7.784, 6.377, 18.712], [1.642, 0.857, 19.811], [7.481, 9.313, 17.444], [2.628, 7.772, 22.086], [1.623, 9.703, 21.834], [3.787, 7.143, 14.795], [10.416, 8.127, 14.744], [4.962, 8.606, 18.314], [7.503, 5.359, 15.159], [8.252, 5.775, 15.999], [7.973, 1.602, 14.081], [10.354, 9.9, 10.641], [9.556, 9.993, 11.617], [9.369, 6.795, 13.841], [8.885, 9.546, 14.499], [1.825, 1.125, 16.502], [3.17, 9.417, 15.077], [7.318, 1.423, 15.167], [3.699, 10.388, 14.705]]}, "structure_after_r2SCAN": {"cell_angstrom": [10.5, 10.5, 29.0], "elements": "Si O O Si Si Si Si O O Si Si O Si O O O O O O Si O O Si O O O O Si O Si O Si O O O O O O Si O O O Si O Si O Si Si O Si O Si Si O O Si O O O O O O O Si O Si O O O O O O O O O O Hf O O O O O O Hf Hf O Hf Hf Hf Hf O Hf O O Hf Hf Hf O O O O O O Hf Hf O O O O O O O Hf O O Hf O O O O O Hf O Hf O O O O O O O Hf O Hf O Hf Hf O O O Hf O Hf Hf O O C O C O O O O O C C", "tags": "111001111100101010001101100110101000101010111000011100101001101101110101111211211211111112111211211121221121112122111221211122121221121121112211111111111111", "positions_angstrom": [[3.7, 3.973, 13.588], [3.089, 5.346, 9.993], [3.2, 9.633, 11.85], [3.596, 3.694, 6.432], [5.059, 10.08, 8.252], [8.709, 6.327, 12.487], [2.018, 8.502, 12.046], [0.805, 1.227, 14.174], [1.031, 9.322, 10.646], [4.008, 8.918, 19.132], [6.963, 6.134, 8.019], [6.933, 4.547, 8.31], [1.596, 2.151, 15.26], [4.485, 0.013, 5.042], [4.882, 6.346, 11.271], [4.47, 0.942, 7.556], [4.831, 3.192, 12.681], [0.477, 1.61, 7.699], [4.698, 9.013, 7.104], [1.615, 8.083, 6.891], [3.162, 7.37, 12.753], [10.516, 6.069, 9.05], [4.222, 6.594, 6.385], [8.649, 4.705, 12.515], [8.742, 3.835, 10.091], [10.227, 4.294, 7.041], [6.672, 10.283, 8.418], [4.6, 9.896, 11.1], [2.891, 4.857, 12.509], [5.058, 1.201, 6.039], [9.584, 6.91, 11.223], [3.952, 9.093, 5.64], [9.965, 10.469, 9.54], [4.401, 7.62, 5.104], [2.312, 8.982, 5.682], [0.42, 6.954, 6.818], [1.02, 8.937, 13.221], [8.428, 6.353, 7.317], [3.033, 3.904, 9.308], [5.656, 6.439, 7.127], [7.521, 2.33, 15.976], [4.059, 3.789, 7.98], [4.953, 2.484, 11.209], [3.597, 2.773, 10.344], [7.432, 3.356, 9.292], [4.502, 2.638, 5.588], [7.608, 0.792, 7.52], [0.862, 3.185, 7.516], [8.03, 2.126, 8.391], [6.19, 7.243, 10.989], [0.387, 8.644, 16.824], [0.33, 6.121, 10.602], [9.959, 5.845, 7.557], [2.048, 3.235, 6.416], [2.781, 2.962, 14.443], [10.395, 0.1, 7.953], [6.778, 6.959, 9.466], [1.39, 3.783, 8.943], [3.802, 5.15, 5.784], [5.119, 0.881, 11.438], [5.78, 8.804, 11.29], [8.996, 0.065, 7.09], [0.406, 4.654, 11.273], [3.27, 6.07, 11.49], [0.916, 9.347, 7.692], [9.531, 3.778, 11.515], [6.25, 2.954, 10.341], [4.209, 9.756, 9.54], [6.688, 1.162, 6.204], [1.717, 7.0, 11.075], [2.917, 7.122, 7.3], [7.24, 6.916, 12.177], [4.52, 10.251, 19.953], [1.572, 4.091, 19.46], [4.374, 0.819, 14.235], [7.289, 0.399, 23.936], [6.451, 3.03, 17.569], [4.272, 5.101, 14.679], [9.219, 6.176, 22.296], [0.502, 6.436, 18.542], [9.353, 5.114, 16.704], [10.483, 4.135, 21.554], [4.627, 2.897, 16.969], [1.198, 0.414, 18.104], [9.26, 8.053, 18.335], [5.761, 8.097, 14.831], [4.096, 4.799, 16.968], [6.334, 5.813, 19.09], [0.791, 2.522, 20.564], [5.816, 5.976, 22.805], [10.656, 2.209, 18.511], [6.115, 2.432, 20.876], [3.9, 6.941, 16.699], [4.129, 9.567, 22.764], [6.596, 10.055, 19.106], [0.464, 6.027, 20.907], [8.155, 7.754, 21.589], [4.419, 2.542, 19.883], [9.782, 2.287, 12.013], [10.316, 9.832, 19.087], [7.201, 4.977, 23.779], [6.102, 5.036, 17.166], [0.921, 7.676, 22.059], [6.049, 10.018, 22.745], [1.907, 7.27, 17.281], [7.794, 8.771, 19.88], [7.963, 2.842, 21.846], [6.596, 6.44, 20.992], [6.761, 1.49, 18.788], [4.239, 5.234, 18.965], [2.541, 2.639, 21.68], [6.867, 3.951, 19.414], [3.293, 0.71, 21.508], [6.614, 8.046, 22.916], [1.854, 7.214, 15.224], [7.43, 8.88, 15.548], [2.09, 5.142, 16.986], [6.934, 0.431, 21.128], [5.175, 4.262, 21.782], [9.851, 7.668, 20.287], [4.062, 6.707, 23.307], [3.49, 4.191, 20.598], [2.64, 9.078, 18.229], [9.715, 0.717, 13.25], [9.097, 9.433, 22.207], [10.441, 0.967, 21.651], [0.618, 3.21, 15.948], [9.453, 2.563, 23.885], [3.723, 7.786, 20.227], [2.389, 5.802, 21.273], [5.009, 1.453, 22.332], [0.471, 4.208, 17.645], [8.839, 7.26, 16.166], [8.731, 1.091, 22.766], [6.771, 0.336, 15.333], [10.71, 9.45, 21.083], [8.855, 4.218, 22.98], [8.038, 6.536, 18.57], [2.035, 0.919, 19.772], [7.812, 9.385, 17.415], [3.012, 7.834, 22.063], [2.007, 9.766, 21.812], [4.006, 7.165, 14.745], [10.578, 8.116, 14.793], [5.36, 8.608, 18.303], [7.734, 5.54, 15.211], [8.584, 5.869, 15.992], [8.051, 1.562, 13.998], [10.404, 9.89, 10.635], [9.615, 9.976, 11.617], [9.535, 6.857, 13.74], [9.078, 9.587, 14.531], [2.079, 1.11, 16.411], [3.352, 9.401, 15.034], [7.441, 1.405, 15.115], [3.87, 10.378, 14.645]]}, "run_times": ["melt and quench of 2 cells with the learned potential PET-MAD, 64 runs (156 atoms): 2,138 to 4,787 s each on 4 vCPUs (AMD EPYC, Intel Xeon).", "r²SCAN relaxation, 121 runs (156 atoms): 128 to 679 s each on 16 vCPUs (AMD EPYC, Intel Xeon).", "HSE06 single point, 3 runs (156 atoms): 426 to 552 s each on 16 vCPUs (AMD EPYC)."]}